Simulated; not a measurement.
{"formula": "Ge3H", "space_group": "R-3m", "property": "band gap", "method": {"name": "HSE06, without phonons or spin–orbit coupling, but for the values that name the coupling", "program": "dft", "known_error": "In our tests on 27 semiconductors to which it gave under 1 eV, HSE06 missed the measured gap by 0.2 eV on average."}, "notes": ["In our tests on 16 gaps under 4 eV, HSE06 with the coupling was 0.2 eV narrower than measured on average, and it can be 1 eV narrower in an ionic crystal.", "Coordinates of k are in the reciprocal axes of the conventional cell."], "structure": {"cell": {"a": 3.994, "c": 33.735}, "sites": [["Ge", "6c", 0, 0, 0.0816], ["Ge", "6c", 0, 0, 0.1544], ["Ge", "6c", 0, 0, 0.2748], ["H", "6c", 0, 0, 0.3203]], "relaxed_in": "r²SCAN+rVV10", "starting_structure": "a calculated one from the Alexandria database"}, "values": {"band_gap_eV": 0.82, "gap_type": "direct", "valence_top_at": "zone-boundary point k = (0, 0, 1.5)", "conduction_bottom_at": "zone-boundary point k = (0, 0, 1.5)", "least_direct_gap_eV": 0.82, "band_gap_with_spin_orbit_eV": 0.72}, "ground_state": {"method": "r²SCAN+rVV10", "program": "dft", "energy_above_hull_meV_per_atom": 73, "band_gap_eV": 0.47, "magnetic_order": "none"}, "notes_on_the_results": {"notes": ["The gap with spin–orbit coupling is HSE06's, less the 0.10 eV that the coupling takes from the gap in r²SCAN on this structure."]}, "run_times": {"this_property": ["HSE06 single point with band energies (8 atoms, 98 k-points, bands at 1 k-point): 14 s on 16 vCPUs (Intel Xeon).", "r²SCAN single point, 2 runs (8 atoms): 6 s (100 k-points) and 10 s (338 k-points) on 4 vCPUs (Intel Xeon).", "r²SCAN single point with band energies, 2 runs (8 atoms, 169 k-points): 8 s (bands at 3 k-points) and 21 s (bands at 88 k-points) on 4 vCPUs (Intel Xeon).", "r²SCAN+SOC single point with band energies (8 atoms, 98 k-points, with a search for the band edges over many further k-points): 12 s on 16 vCPUs (Intel Xeon).", "Together these used 9.9 vCPU-minutes.", "Of these, the runs added for a study of the band edges with spin–orbit coupling (methods run: r²SCAN, r²SCAN+SOC) used 6.2 vCPU-minutes.", "A calculation may also rest on runs that weren't added for it."]}}